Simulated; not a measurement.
{"formula": "MgNi3B", "space_group": "Pm-3m", "property": "magnetic ground state among collinear orders", "method": {"name": "r²SCAN", "program": "dft", "known_error": "On metals of V to Ni other than oxides and halides in our tests, it told rightly whether a magnet has a net moment or is an antiferromagnet in 82 of 96, made strong magnets' net moments 14% too large on average, and gave moments to 13 of 22 that have no magnetic order. Its competing phases and elements may have used any of our builds. Put on one zero, their energies agreed within 0.13 meV per atom in nine of ten, but about one magnetic run in fifty ended in another state."}, "notes": ["The moments are spins alone, and a site's is that within a sphere whose radius is about 0.4 of its atom's shortest bond.", "Moments that are too large can reverse the polarisation's sign, as they do in iron.", "In our tests r²SCAN made most magnetic metals' net moments too large, a few by over half. A weak moment can be several times too large, and even a large one may not be real."], "caution": "Some of these results are doubtful; see the notes after them.", "values": {"magnetic_order": "ferromagnetic", "kind_of_order_is_decided_in_this_method": false, "net_moment_μB_per_formula_unit": 0.55, "magnetisation_T": 0.11, "site_moments_μB": {"Ni": 0.17}, "spin_polarisation_at_fermi_level_percent": -5, "list_of_orders": [{"order": "parallel spins", "energy_meV_per_magnetic_atom": 0}, {"order": "no moments", "energy_meV_per_magnetic_atom": 2.5}]}, "structure": {"cell": {"a": 3.827}, "sites": [["Mg", "1a", 0, 0, 0], ["Ni", "3c", 0, 0.5, 0.5], ["B", "1b", 0.5, 0.5, 0.5]], "relaxed_in": "r²SCAN", "starting_structure": "a calculated one from the Open Quantum Materials Database"}, "ground_state": {"method": "r²SCAN", "program": "dft", "energy_above_hull_meV_per_atom": 74}, "notes_on_the_results": {"notes": ["By their coarse meshes of k-points, the list's energies can be several meV off.", "The polarisation is averaged over about 0.1 eV, and is negative since it favours the minority spin.", "The crystal's relaxation began in space group R3m with 5 atoms in the primitive cell, and ended within 0.03 Å of the higher symmetry of space group Pm-3m.", "The magnetic order is undecided, since the lowest states are too close to rank with confidence. One of them has no moments, and the values are for another. DFT often gives a metal weak moments that the real one lacks, so this one's may not be real.", "This is the lowest state found from six collinear starts. The list's distances and energies, per Ni, are from rougher runs with fewer k-points, on the structure relaxed from parallel spins. With the two compared states relaxed and with the full k-points, the best other state lies 2.4 meV per Ni higher."]}}